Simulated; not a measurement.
{"formula": "Ca2MgPt3Al4", "space_group": "P-4m2", "property": "electric field gradients and quadrupole couplings", "method": {"name": "r²SCAN", "program": "dft", "known_error": "These runs use's own PAW data, which differ from the ground state's."}, "notes": ["The gradients are for atoms at rest. Vzz is the tensor's principal value of largest size. A coupling is the size of eQVzz/h, for the isotope's tabulated quadrupole moment Q (Stone, IAEA, INDC(NDS)-0833, 2021). A site's number counts its element's sites in the structure's order.", "Spin–orbit coupling is left out, which can move the gradients at and beside Pt. In our tests it moved some heavy elements' by next to nothing, and Bi's in Bi₂Se₃ by over half.", "At Ca, Mg, Al1, Al2 and Al3, a coarser mesh of k-points may change the gradient by up to a quarter, or by 0.04 × 10²¹ V/m² where it is small."], "caution": "Some of these results are doubtful; see the notes after them.", "values": {"sites": {"Ca": {"Vzz_1e21_V_per_m2": 1.98, "asymmetry": 0.23, "isotope": "43Ca", "quadrupole_coupling_size_MHz": 1.95, "highest_NQR_line_MHz": 0.416}, "Mg": {"Vzz_1e21_V_per_m2": 0.31, "asymmetry": 0.0, "isotope": "25Mg", "quadrupole_coupling_size_MHz": 1.5, "highest_NQR_line_MHz": 0.449}, "Pt1": {"Vzz_1e21_V_per_m2": -9.22, "asymmetry": 0.0, "Vzz_axis": "along c"}, "Pt2": {"Vzz_1e21_V_per_m2": -9.71, "asymmetry": 0.09, "Vzz_axis": "along c (towards a neighbouring Al)"}, "Al1": {"Vzz_1e21_V_per_m2": -0.42, "asymmetry": 0.0, "isotope": "27Al", "quadrupole_coupling_size_MHz": 1.48, "highest_NQR_line_MHz": 0.445}, "Al2": {"Vzz_1e21_V_per_m2": -0.28, "asymmetry": 0.0, "isotope": "27Al", "quadrupole_coupling_size_MHz": 1.0, "highest_NQR_line_MHz": 0.3}, "Al3": {"Vzz_1e21_V_per_m2": -2.21, "asymmetry": 0.66, "isotope": "27Al", "quadrupole_coupling_size_MHz": 7.82, "highest_NQR_line_MHz": 2.19}}}, "structure": {"cell": {"a": 4.16, "c": 11.144}, "sites": [["Ca", "2g", 0, 0.5, 0.2608], ["Mg", "1a", 0, 0, 0], ["Pt", "1b", 0.5, 0.5, 0], ["Pt", "2g", 0, 0.5, 0.6289], ["Al", "1c", 0.5, 0.5, 0.5], ["Al", "1d", 0, 0, 0.5], ["Al", "2g", 0, 0.5, 0.8528]], "relaxed_in": "r²SCAN", "starting_structure": "a calculated one from the Alexandria database"}, "ground_state": {"method": "r²SCAN", "program": "dft", "energy_above_hull_meV_per_atom": 82, "magnetic_order": "none"}, "notes_on_the_results": {"notes": ["At Pt1, a coarser mesh of k-points changes the gradient by 6%.", "By Löwdin's projections in the DFT code, Pt1's d orbitals hold 9.15 electrons, and dxy + dx²−y² − (dxz + dyz)/2 − dz² is +0.04, with z along the axis of Vzz; Pt2's d orbitals hold 9.10 electrons, and dxy + dx²−y² − (dxz + dyz)/2 − dz² is +0.05, with z along the axis of Vzz. These counts move charge from anions to cations, so they compare only between sites with like neighbours, and to about 0.03 electron. A positive imbalance makes Vzz more positive, but uneven p orbitals, which aren't counted, often outweigh it.", "The gradient at Pt1 and Pt2 is what is left of large parts that cancel.", "We haven't compared a gradient at Pt1 and Pt2 with measurement, so the known error doesn't cover it."]}, "run_times": {"this_property": ["r²SCAN single point with electric field gradients (10 atoms, 1,960 k-points): 4.1 min on 4 vCPUs (Intel Xeon).", "r²SCAN single point with electric field gradients on a coarser k-mesh as a check (10 atoms, 968 k-points): 1.7 min on 4 vCPUs (Intel Xeon).", "r²SCAN single point (10 atoms, 432 k-points): 32 s on 4 vCPUs (Intel Xeon).", "Together these used 25 vCPU-minutes."]}}